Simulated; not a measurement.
{"formula": "In2CrF8", "space_group": "C2/m", "property": "magnetocrystalline anisotropy and orbital moments", "method": {"name": "r²SCAN with spin–orbit coupling, by second variation with a local stand-in for r²SCAN's exchange–correlation kernel in the spins' response", "program": "dft", "known_error": "On insulators with first-row d³ or high-spin d⁵ ions in our tests, it missed the measured anisotropy by up to 0.35 meV per magnetic atom."}, "notes": ["These values belong to the calculated collinear order, which may well not be the real one, and another order would have others.", "The finest k-mesh has 2,304 points, with 89 empty bands and a smearing of 0.1 eV.", "The remaining notes are on the crystal's structure and ground state.", "In our tests on five chlorides and bromides, the gap in r²SCAN with a U was up to 1.5 eV too narrow. We have tested no fluoride, whose gap may be several eV too narrow.", "r²SCAN+U can choose the wrong magnetic order, or give one to a crystal that really has none."], "caution": "Some of these results are doubtful; see the notes after them.", "values": {"anisotropy_constant_MJ_per_m3": null}, "structure": {"cell": {"a": 8.824, "b": 6.643, "c": 5.141, "beta": 102.92}, "sites": [["In", "4i", 0.3194, 0, 0.5637], ["Cr", "2a", 0, 0, 0], ["F", "4i", 0.1652, 0, 0.8078], ["F", "4i", 0.4383, 0, 0.2517], ["F", "8j", 0.1459, 0.1924, 0.3046]], "relaxed_in": "r²SCAN+U (U = 1 eV on Cr)", "starting_structure": "a calculated one from the Alexandria database"}, "ground_state": {"method": "r²SCAN+U", "program": "dft", "energy_above_hull_meV_per_atom": 61, "magnetic_order": "ferromagnetic", "kind_of_order_is_decided_in_this_method": false}, "notes_on_the_results": {"notes": ["None of the figures below is given as a value, since r²SCAN loses the gap that the crystal has in its ground state.", "Spin–orbit coupling is added to the collinear state by second variation. In r²SCAN the spin moments within atomic spheres are Cr 3.08 μB. This calculation leaves out the U, so its moments and gap differ from the ground state's. The net spin moment gives μ₀M = 0.32 T.", "The easiest direction comes out as b. Spins along [0.47 0 1] cost 0.146 meV per magnetic atom more, and along [−0.81 0 1], the hardest, 0.524. The barrier between the first two is K = 0.159 MJ/m³, to within about 0.001 from the k-points and their smearing.", "Orbital moments within atomic spheres, in second variation, with the spins along b and then along [0.47 0 1], and positive where parallel to the atom's spin: Cr −0.036 and −0.027 μB.", "The remaining notes are on the crystal's structure and ground state.", "The magnetic order is undecided, since the lowest states are too close to rank with confidence.", "The gap depends on the order: in r²SCAN+U and on the same k-points, another state, with opposed spins and no net moment, has a gap that is 0.17 eV wider."]}, "run_times": {"this_property": ["r²SCAN single point with force-theorem magnetic anisotropy, 3 runs (11 atoms, spin-polarised): from 22 s (105 k-points) to 2.0 min (288 k-points, 2,304-point k-mesh for the non-self-consistent bands) on 16 vCPUs (AMD EPYC), summing to 3.1 min.", "pymatgen, Ewald sums of magnetic dipoles: 1 s on 4 vCPUs (AMD EPYC).", "Together these used 49 vCPU-minutes."]}}